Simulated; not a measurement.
{"series": "Defects on B's site in cubic BN, at a charge of 0, as scatterers of heat", "what_changes": "the guest", "about": "These values are gathered from the members' own records, and the series may have further members that aren't given here. A pair of members is compared in the methods that have both. The methods disagree on it if two put it in opposite orders, each by more than any stated margin, and it's otherwise too close to tell if one is within that margin. Signs are counted likewise. A percentage is null where the mean size is within the margin. Agreement between methods doesn't show that they're right.", "quantities": [{"quantity": "the thermal resistivity that 1e20 defects per cm³ add at 300 K, in m K/kW", "methods_and_checks": ["Each value is from VASP's force constants in that method, our T-matrix for one defect, and phono3py's Boltzmann equation, with our own sum over the three lowest branches. HSE06 and PBEsol take part of their force constants from r²SCAN, so the three aren't independent. Scattering by free carriers is left out, and for dopants that give them the measured added resistivity is typically four times r²SCAN's. For other impurities r²SCAN's is typically off by a factor of 1.6, either way. Both missed our pass mark of 1.5. Defects nearly always lower the conductivity, so the tally of signs says little here."], "members": [{"member": "C", "r²SCAN": 0.541, "HSE06": 0.491, "PBEsol": 0.481}, {"member": "Al", "r²SCAN": 1.13, "HSE06": 1.06, "PBEsol": 1.11}, {"member": "P", "r²SCAN": 1.65, "HSE06": 1.49, "PBEsol": 1.74}, {"member": "Fe", "r²SCAN": 1.79, "HSE06": 1.69, "PBEsol": 1.74}, {"member": "Co", "note": "It's rough in every method, for a reason that its own record gives.", "r²SCAN": 2.47, "HSE06": 2.7, "PBEsol": 2.15}, {"member": "Ni", "r²SCAN": 1.65, "HSE06": 1.56, "PBEsol": 1.6}, {"member": "Ga", "r²SCAN": 1.75, "HSE06": 1.65, "PBEsol": 1.69}, {"member": "As", "r²SCAN": 2.93, "HSE06": 2.61, "PBEsol": 2.7}, {"member": "Y", "r²SCAN": 2.64, "HSE06": 2.45, "PBEsol": 2.47}, {"member": "Zr", "note": "It's rough in every method, for a reason that its own record gives.", "r²SCAN": 2.9, "HSE06": 2.62, "PBEsol": 2.69}, {"member": "In", "r²SCAN": 2.2, "HSE06": 2.05, "PBEsol": 2.07}, {"member": "Sb", "r²SCAN": 3.78, "HSE06": 3.42, "PBEsol": 3.38}, {"member": "La", "r²SCAN": 2.91, "HSE06": 2.68, "PBEsol": 2.72}, {"member": "Ta", "note": "It's rough in HSE06 and PBEsol, for a reason that its own record gives.", "r²SCAN": 2.42, "HSE06": 2.19, "PBEsol": 2.14}, {"member": "W", "note": "It's rough in every method, for a reason that its own record gives.", "r²SCAN": 2.63, "HSE06": 2.44, "PBEsol": 2.54}], "agreement": {"all methods": {"on_each_member's_sign": {"agree": 15, "disagree": 0}, "on_each_pair's_order": {"agree": 94, "disagree": 10, "too_close_to_tell": 1}}, "HSE06 against r²SCAN": {"on_each_member's_sign": {"agree": 15, "disagree": 0}, "on_each_pair's_order": {"agree": 97, "disagree": 7, "too_close_to_tell": 1}, "mean_difference": -0.153, "mean_absolute_difference_as_percent_of_the_mean_size": 8.2, "mean_absolute_difference_in_changes_between_members_as_percent_of_their_mean_size": 16.1}, "PBEsol against r²SCAN": {"on_each_member's_sign": {"agree": 15, "disagree": 0}, "on_each_pair's_order": {"agree": 100, "disagree": 3, "too_close_to_tell": 2}, "mean_difference": -0.145, "mean_absolute_difference_as_percent_of_the_mean_size": 7.0, "mean_absolute_difference_in_changes_between_members_as_percent_of_their_mean_size": 16.0}}}, {"quantity": "the fall in the conductivity, as a mean over directions, at 300 K with 1e20 defects per cm³, in per cent", "methods_and_checks": ["Each value is from VASP's force constants in that method, our T-matrix for one defect, and phono3py's Boltzmann equation, with our own sum over the three lowest branches. HSE06 and PBEsol take part of their force constants from r²SCAN, so the three aren't independent. Scattering by free carriers is left out, and for dopants that give them the measured added resistivity is typically four times r²SCAN's. For other impurities r²SCAN's is typically off by a factor of 1.6, either way. Both missed our pass mark of 1.5. Defects nearly always lower the conductivity, so the tally of signs says little here."], "members": [{"member": "C", "r²SCAN": 29.9, "HSE06": 30.1, "PBEsol": 28.9}, {"member": "Al", "r²SCAN": 47.2, "HSE06": 48.2, "PBEsol": 48.4}, {"member": "P", "r²SCAN": 56.5, "HSE06": 56.8, "PBEsol": 59.5}, {"member": "Fe", "r²SCAN": 58.5, "HSE06": 59.8, "PBEsol": 59.4}, {"member": "Co", "note": "It's rough in every method, for a reason that its own record gives.", "r²SCAN": 66.1, "HSE06": 70.4, "PBEsol": 64.5}, {"member": "Ni", "r²SCAN": 56.6, "HSE06": 57.9, "PBEsol": 57.5}, {"member": "Ga", "r²SCAN": 58.0, "HSE06": 59.2, "PBEsol": 58.8}, {"member": "As", "r²SCAN": 69.8, "HSE06": 69.7, "PBEsol": 69.5}, {"member": "Y", "r²SCAN": 67.5, "HSE06": 68.3, "PBEsol": 67.6}, {"member": "Zr", "note": "It's rough in every method, for a reason that its own record gives.", "r²SCAN": 69.6, "HSE06": 69.7, "PBEsol": 69.4}, {"member": "In", "r²SCAN": 63.4, "HSE06": 64.3, "PBEsol": 63.6}, {"member": "Sb", "r²SCAN": 74.9, "HSE06": 75.0, "PBEsol": 74.1}, {"member": "La", "r²SCAN": 69.6, "HSE06": 70.2, "PBEsol": 69.6}, {"member": "Ta", "note": "It's rough in HSE06 and PBEsol, for a reason that its own record gives.", "r²SCAN": 65.6, "HSE06": 65.8, "PBEsol": 64.3}, {"member": "W", "note": "It's rough in every method, for a reason that its own record gives.", "r²SCAN": 67.4, "HSE06": 68.2, "PBEsol": 68.2}], "agreement": {"margin": 1.0, "all methods": {"on_each_member's_sign": {"agree": 15, "disagree": 0}, "on_each_pair's_order": {"agree": 89, "disagree": 3, "too_close_to_tell": 13}}, "HSE06 against r²SCAN": {"on_each_member's_sign": {"agree": 15, "disagree": 0}, "on_each_pair's_order": {"agree": 93, "disagree": 2, "too_close_to_tell": 10}, "mean_difference": 0.867, "mean_absolute_difference_as_percent_of_the_mean_size": 1.4, "mean_absolute_difference_in_changes_between_members_as_percent_of_their_mean_size": 8.4}, "PBEsol against r²SCAN": {"on_each_member's_sign": {"agree": 15, "disagree": 0}, "on_each_pair's_order": {"agree": 94, "disagree": 0, "too_close_to_tell": 11}, "mean_difference": 0.18, "mean_absolute_difference_as_percent_of_the_mean_size": 1.4, "mean_absolute_difference_in_changes_between_members_as_percent_of_their_mean_size": 11.2}}}, {"quantity": "the guest's mean stiffness against being moved alone, as a change in per cent from that of the atom that it replaces", "methods_and_checks": ["Each value is from VASP's force constants in that method, our T-matrix for one defect, and phono3py's Boltzmann equation, with our own sum over the three lowest branches. HSE06 and PBEsol take part of their force constants from r²SCAN, so the three aren't independent. Scattering by free carriers is left out, and for dopants that give them the measured added resistivity is typically four times r²SCAN's. For other impurities r²SCAN's is typically off by a factor of 1.6, either way. Both missed our pass mark of 1.5."], "members": [{"member": "C", "r²SCAN": 9.0, "HSE06": 10.0, "PBEsol": 9.0}, {"member": "Al", "r²SCAN": 18.0, "HSE06": 13.0, "PBEsol": 13.0}, {"member": "P", "r²SCAN": 48.0, "HSE06": 46.0, "PBEsol": 39.0}, {"member": "Fe", "r²SCAN": 6.0, "HSE06": 4.0, "PBEsol": 1.0}, {"member": "Co", "note": "It's rough in every method, for a reason that its own record gives.", "r²SCAN": 3.0, "HSE06": 4.0, "PBEsol": -2.0}, {"member": "Ni", "r²SCAN": -4.0, "HSE06": -5.0, "PBEsol": -11.0}, {"member": "Ga", "r²SCAN": 16.0, "HSE06": 12.0, "PBEsol": 12.0}, {"member": "As", "r²SCAN": 13.0, "HSE06": 13.0, "PBEsol": 9.0}, {"member": "Y", "r²SCAN": 15.0, "HSE06": 10.0, "PBEsol": 13.0}, {"member": "Zr", "note": "It's rough in every method, for a reason that its own record gives.", "r²SCAN": 9.0, "HSE06": 6.0, "PBEsol": 15.0}, {"member": "In", "r²SCAN": 25.0, "HSE06": 21.0, "PBEsol": 21.0}, {"member": "Sb", "r²SCAN": 38.0, "HSE06": 37.0, "PBEsol": 33.0}, {"member": "La", "r²SCAN": 17.0, "HSE06": 12.0, "PBEsol": 13.0}, {"member": "Ta", "note": "It's rough in HSE06 and PBEsol, for a reason that its own record gives.", "r²SCAN": 9.0, "HSE06": 0.0, "PBEsol": -11.0}, {"member": "W", "note": "It's rough in every method, for a reason that its own record gives.", "r²SCAN": 18.0, "HSE06": 15.0, "PBEsol": 24.0}], "agreement": {"margin": 2.0, "all methods": {"on_each_member's_sign": {"agree": 12, "disagree": 1, "too_close_to_tell": 2}, "on_each_pair's_order": {"agree": 72, "disagree": 7, "too_close_to_tell": 26}}, "HSE06 against r²SCAN": {"on_each_member's_sign": {"agree": 14, "disagree": 0, "too_close_to_tell": 1}, "on_each_pair's_order": {"agree": 81, "disagree": 2, "too_close_to_tell": 22}, "mean_difference": -2.8, "mean_absolute_difference_as_percent_of_the_mean_size": 18.5, "mean_absolute_difference_in_changes_between_members_as_percent_of_their_mean_size": 21.4}, "PBEsol against r²SCAN": {"on_each_member's_sign": {"agree": 12, "disagree": 1, "too_close_to_tell": 2}, "on_each_pair's_order": {"agree": 82, "disagree": 5, "too_close_to_tell": 18}, "mean_difference": -4.13, "mean_absolute_difference_as_percent_of_the_mean_size": 34.7, "mean_absolute_difference_in_changes_between_members_as_percent_of_their_mean_size": 43.3}}}]}